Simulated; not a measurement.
{"material": "amorphous Si₇₅Ti₂₅ oxide", "nominal_atomic_percent": {"O": 66.67, "Si": 25.0, "Ti": 8.33}, "how_its_cells_were_made": "The learned potential PET-MAD-S 1.6 cooled 6 melts of about 100 atoms (starting temperature 3900 to 4300 K) at 85 to 95 K/ps, with its pressure corrected to DFT's, to 45% of their starting temperature, and then to 300 K in a few ps. VASP, in r²SCAN+rVV10 without spin, then relaxed each glass's atoms and volume at 0 K. Springs kept the hot anions from pairing. So fast a quench leaves more disorder than a real glass has, and the composition may really crystallise or unmix.", "cell": "Number 3 of 6. One cell's values scatter about the glass's.", "atoms_in_the_cell": {"O": 66, "Si": 25, "Ti": 8}, "structure": {"method": "A learned potential's quench, last relaxed in r²SCAN+rVV10 by our DFT code.", "cubic_cell_side_angstrom": 11.144, "positions_angstrom": {"O": [[11.07, 1.91, 9.72], [3.01, 7.2, 6.94], [5.42, 10.27, 3.24], [8.27, 2.0, 0.31], [10.94, 3.08, 7.26], [0.9, 4.96, 2.85], [8.21, 8.58, 2.83], [9.36, 5.9, 10.14], [9.41, 3.98, 1.24], [6.9, 4.53, 11.08], [7.56, 6.61, 4.58], [0.27, 6.11, 0.46], [4.07, 4.29, 10.08], [9.76, 6.38, 3.16], [1.38, 2.01, 4.47], [4.94, 6.62, 8.72], [4.71, 8.95, 8.24], [3.21, 1.93, 10.61], [7.55, 10.78, 1.13], [0.69, 6.86, 4.7], [3.6, 0.72, 4.14], [7.55, 6.21, 1.91], [5.04, 5.57, 4.73], [9.43, 7.98, 0.53], [6.32, 3.47, 4.31], [9.79, 10.55, 10.97], [6.88, 0.94, 4.97], [2.6, 10.19, 8.07], [1.75, 3.63, 9.11], [9.14, 9.02, 8.51], [2.65, 6.37, 1.45], [6.55, 4.44, 8.31], [2.03, 4.74, 5.69], [7.27, 10.25, 7.31], [10.42, 10.04, 2.33], [5.83, 1.36, 11.02], [5.62, 7.72, 3.53], [5.75, 8.79, 1.03], [10.51, 1.63, 1.6], [3.63, 3.63, 3.65], [4.85, 0.4, 7.46], [0.02, 7.94, 9.66], [5.61, 7.55, 6.26], [8.72, 4.31, 6.73], [1.25, 8.6, 1.43], [6.82, 8.79, 9.67], [4.31, 10.73, 10.0], [5.38, 4.77, 2.16], [1.22, 11.04, 0.65], [1.64, 1.41, 7.77], [1.57, 10.88, 5.78], [11.08, 5.65, 7.19], [3.93, 0.34, 1.42], [5.56, 6.45, 0.04], [8.29, 2.24, 3.03], [1.95, 4.0, 0.58], [5.71, 1.63, 2.72], [8.76, 3.37, 9.18], [1.56, 10.67, 3.23], [0.32, 8.18, 7.1], [7.66, 0.1, 9.6], [7.3, 2.11, 7.41], [10.59, 4.47, 4.89], [3.56, 8.65, 2.38], [3.43, 8.23, 10.89], [0.1, 10.44, 8.16]], "Si": [[4.12, 10.46, 8.4], [10.36, 7.05, 10.77], [4.31, 0.83, 11.07], [1.41, 5.36, 1.28], [1.99, 0.51, 4.42], [4.61, 0.47, 2.9], [5.14, 8.87, 2.54], [5.08, 4.33, 3.71], [10.34, 4.38, 6.54], [8.26, 7.02, 3.15], [0.84, 10.1, 1.93], [2.71, 7.98, 1.18], [2.72, 3.45, 10.39], [7.77, 9.81, 8.82], [10.98, 5.74, 3.92], [10.75, 8.88, 8.38], [1.41, 11.01, 7.38], [7.33, 0.7, 11.09], [9.13, 2.42, 1.66], [6.87, 2.03, 3.78], [0.72, 2.53, 8.47], [5.98, 6.87, 4.84], [7.84, 3.56, 7.86], [6.35, 5.53, 1.15], [4.48, 7.55, 7.44]], "Ti": [[6.55, 0.63, 6.74], [8.75, 4.31, 10.71], [5.53, 5.16, 9.61], [10.9, 0.73, 11.14], [8.97, 9.54, 1.38], [1.23, 6.74, 6.45], [1.94, 3.76, 4.31], [5.26, 8.25, 10.53]]}}, "density": {"method": "The volume that VASP's r²SCAN+rVV10 gave after the learned potential's quench.", "known_error": "It was 4% from the measured density (root mean square) in 45 oxide glasses and dense films.", "g_per_cm3": 2.57}, "thermal_conductivity": {"method": "Calculated by the harmonic theory of Allen and Feldman, in r²SCAN+rVV10 without spin, by our plane-wave PAW DFT code. That relaxed the cell's atoms again at its volume, to 0.003 eV/Å, and found its force constants by perturbation theory, at 500 eV and Γ. They were interpolated to 4×4×4 wavevectors, with the long-ranged forces of the Born charges. A mode's diffusivity sums its couplings to the others by the heat flux, and we gave that sum's delta function a Gaussian's standard deviation of 1.4 meV, which is four spacings of the lower half of the modes. The modes have Bose–Einstein statistics, and the structure is frozen at every temperature. Anharmonicity, the long free paths of sound waves, any electrons' heat and a film's interfaces are left out.", "known_error": "It usually reads low, and it failed its check on films. For about 55 bulk oxide glasses at room temperature, it gave a median 0.8 of the measured value, and 0.65 to 1.1 for eight in ten. About a quarter of those were measured as diffusivities, which we multiplied by our own heat capacities. For 19 oxide and nitride films the median was 0.8 too, but that range was 0.5 to 1.6, and it predicted the changes between one laboratory's films no better than assuming none. In–Zn and In–Ga–Zn oxides read 0.45 to 0.75, and no oxide of Hf or Zr could be checked. Other temperatures are nearly unchecked, and the cold values can be much lower still, as Si₃N₄'s was at 100 K.", "at_300_k_w_per_m_k": 0.978, "along_x_y_and_z_at_300_k_w_per_m_k": [0.948, 0.994, 0.992], "by_temperature_w_per_m_k": {"100 K": 0.511, "150 K": 0.697, "200 K": 0.822, "250 K": 0.911, "300 K": 0.978, "400 K": 1.07, "500 K": 1.13, "600 K": 1.17}}, "dielectric_response": {"method": "Perturbation theory in r²SCAN+rVV10 by our DFT code, on a shifted 2×2×2 mesh, with the ions' part from the harmonic modes at Γ. One soft mode can dominate that part in a cell.", "known_error": "These weren't themselves checked against measurements. In 356 oxide cells both constants were a median 2% above those of a method in VASP, whose static constant erred by about 25% against measured oxides. That one was 1.6 to 1.8 times too high for five of nine films with much La or Zr, and only 0.4 to 0.6 of the four highest measured constants, those of Nb₂O₅, SrTa₂O₆, LaLuO₃ and a bismuth borate.", "electronic_dielectric_constant": 2.67, "static_dielectric_constant": 6.1, "mean_born_charges_e": {"O": -1.81, "Si": 3.52, "Ti": 3.92}}, "run_times": ["r²SCAN+rVV10 relaxation, perturbation theory with a field and Allen–Feldman sums in our DFT code (99 atoms): 437 s on 16 vCPUs (AMD EPYC)."]}